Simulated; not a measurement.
{"formula": "OsSb2", "space_group": "Pnnm", "property": "the band gap in LAK, TASK, mTASK or HLE17, semilocal stand-ins for a hybrid", "method": {"name": "a meta-GGA made for gaps, starting from the crystal as relaxed in r²SCAN", "program": "VASP 6.6.1", "settings": {"functional": "LAK"}, "run_in": "LAK", "in_general": "Each meta-GGA is self-consistent on the ground state's structure and magnetic order, without spin–orbit coupling. In our tests against measured gaps, mean errors for s–p semiconductors and wide-gap insulators were: TASK +0.1 and −0.5 eV, mTASK +0.4 and +0.5, LAK −0.2 and −2.4, HLE17 −0.3 and −1.7, and r²SCAN −0.6 and −2.5. All were low for oxides with empty d shells, and TASK averaged −0.7 in oxides and fluorides. VASP gives the levels, and our own scripts find the band edges. Any check in GPAW calls Libxc through a wrapper of our own for LAK and HLE17, and makes some of its PAW files afresh."}, "values": {"band_gap_in_LAK_in_eV": 0.64, "excess_of_the_least_direct_gap_over_the_band_gap_in_LAK_in_eV": 0.48}, "structure": {"cell": {"a": 5.967, "b": 6.723, "c": 3.243}, "sites": [["Os", "2a", 0, 0, 0], ["Sb", "4g", 0.1819, 0.3589, 0]], "relaxed_in": "r²SCAN", "starting_structure": "a measured one from the Crystallography Open Database"}, "notes_on_the_results": {"notes": ["Band gap in LAK, by VASP, on the structure that r²SCAN gave: 0.64 eV, indirect, from the zone-boundary point k = (0.5, 0.5, 0.5) to a point near k = (0, 0, 0.25). The least direct gap is 1.12 eV, at a point near k = (0, 0.23, 0.25). Here k is in the reciprocal axes of the conventional cell.", "Band gap in r²SCAN itself, by our DFT code in the ground state: 0.50 eV, indirect, from the zone-boundary point k = (0.5, 0.5, 0.5) to a point near k = (0, 0, 0.25)."]}, "run_times": {"this_calculation": ["VASP, LAK ground state and band-edge search (6 atoms, 144 k-points): 2.7 min on 16 vCPUs (AMD EPYC)."]}}